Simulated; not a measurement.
{"formula": "SrCaSi", "space_group": "Pnma", "property": "electronic permittivity and Born charges", "method": {"name": "HSE06 perturbation theory, with the ions held, on the structure from r²SCAN", "program": "dft", "known_error": "In our tests of HSE06 on 19 crystals without moments, the electronic permittivity was typically 2% from the measured one, and at worst 35% too low."}, "notes": ["The indices and the reflectance, at normal incidence, hold well below the gap and above the vibrations, and the polarisability is by Clausius and Mossotti's relation. A single permittivity is a mean over directions, and the single index and the reflectance follow from the mean electronic permittivity. The principal indices are listed lowest first, and the birefringence is their spread.", "Tensors have x along a and y in the plane of a and b, and a Born tensor is that of the atom at its site's listed position, with a row for each direction of the field.", "The structure's stability wasn't tested in HSE06."], "caution": "Some of these results are doubtful; see the notes after them.", "values": {"electronic_permittivity": 11.8, "refractive_index": 3.43, "principal_refractive_indices": [3.415, 3.418, 3.451], "birefringence": 0.036, "reflectance_below_the_gap": 0.301, "electronic_polarisability_Å3_per_formula_unit": 17.0, "electronic_permittivity_tensor": [[11.9, 0, 0], [0, 11.7, 0], [0, 0, 11.7]], "born_charges_e": [{"site": "Sr", "mean": 2.23, "tensor": [[2.14, 0, 0.05], [0, 2.37, 0], [0.07, 0, 2.17]]}, {"site": "Ca", "mean": 1.69, "tensor": [[1.74, 0, -0.02], [0, 1.6, 0], [-0.02, 0, 1.74]]}, {"site": "Si", "mean": -3.92, "tensor": [[-3.88, 0, 0.01], [0, -3.97, 0], [-0.2, 0, -3.91]]}]}, "structure": {"cell": {"a": 8.098, "b": 4.933, "c": 9.097}, "sites": [["Sr", "4c", 0.0222, 0.25, 0.1794], ["Ca", "4c", 0.1475, 0.25, 0.5744], ["Si", "4c", 0.2681, 0.25, 0.895]], "relaxed_in": "r²SCAN", "starting_structure": "a measured one from the Crystallography Open Database"}, "ground_state": {"method": "r²SCAN", "program": "dft", "energy_above_hull_meV_per_atom": 0, "magnetic_order": "none"}, "notes_on_the_results": {"notes": ["Where the gap without exact exchange is narrow or closed, as it is here, HSE06's electronic permittivity can be far off.", "The remaining notes are on the crystal's structure and ground state.", "At its size, the gap in r²SCAN is typically 20 to 40% too narrow, by our tests, and can be under half the real one."]}, "run_times": {"this_property": ["HSE06 single point (12 atoms, 24 k-points): 16 s on 16 vCPUs (AMD EPYC).", "HSE06 DFPT permittivity and Born charges with their ground state (12 atoms, 24 k-points, 896-point non-uniform k-mesh for the field's response in a reduced basis, 12-point k-mesh for the exact exchange in that response): 30 min on 32 vCPUs (AMD EPYC).", "Together these used 16 vCPU-hours."]}}